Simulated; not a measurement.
{"material": "amorphous Al₇₆Si₂₄ oxide", "family": "silicate glasses and oxynitrides", "design": {"base": "Al", "second": "Si", "second_percent": 24, "third": null, "third_percent": 0, "fourth": null, "fourth_percent": 0, "nitrogen": 0}, "nominal_atomic_percent": {"Al": 29.01, "O": 61.83, "Si": 9.16}, "method": "One cell of this glass, which learned potentials quenched from the melt and DFT then relaxed. One cell's values scatter about the glass's. Springs kept the hot anions from pairing. So fast a quench leaves more disorder than a real glass has, and the composition may really crystallise or unmix. VASP then calculated the cells in r²SCAN+rVV10 at one k-point, without spin. A cell counts as relaxed if no force is over 0.15 eV/Å. A learned potential proposes how the ions follow a strain or a field, and directions in which it slides are pinned. That can leave one cell's modulus a fifth too high. The moduli are Voigt's averages, an upper bound. Neighbours are counted within 1.32 times the cation's usual distance to its three nearest anions, and their means are over the cations. The mean bond length averages each kind of bond's median. The formation energy is from the elements' crystals and molecules, whose runs had their own cutoff and k-meshes, with no correction. The electrons' responses are plain r²SCAN's. The spectrum is of independent electrons on a finer mesh, with the empty bands raised by HSE06's shift. Tauc's line is fitted where α is 30,000 to 200,000 per cm, and no gap is given where it ends well below the cells' lowest transitions. The index is at 633 nm, from ε∞ in a finite field, with that spectrum's dispersion.", "check_against_measurements": {"summary": "Against measurements on dense films and bulk glasses of oxides and oxynitrides, this method's mean error, and its root-mean-square error in a change, were: density 1% low and 5% (45 cases); Young's modulus 18% low and 21% (29 cases); index 1% high and 3% (34 cases); dielectric constant κ 3% low and 37% (76 cases); Tauc gap 13% low and 23% (31 cases, and 1 with no value). Over amorphous materials of all sorts, they were 1% high and 2% for 50 bond lengths, and 1% high and 13% for 53 coordination numbers. No formation energy or thermal conductivity was compared.", "properties": {"density": {"bar": "met", "least_change_taken_as_resolved": "12%"}, "Young's modulus": {"bar": "missed, with an error in a change of 21% (23% among films), against a bar of 11% and 64% for predicting no change", "least_change_taken_as_resolved": "26%"}, "refractive index": {"bar": "missed, with an error in a change of 4.1% among films, against a bar of 3.5% and 19% for predicting no change", "least_change_taken_as_resolved": "7%"}, "dielectric constant κ": {"bar": "missed, with an error in a change of 37% (45% among films), against a bar of 15% and 90% for predicting no change", "least_change_taken_as_resolved": "57%"}, "Tauc gap": {"bar": "missed, with an error in a change of 23%, against a bar of 9% and 39% for predicting no change", "least_change_taken_as_resolved": "26%"}, "mean bond length": {"bar": "missed, with an error in a change of 2.7% among films, against a bar of 2% and 22% for predicting no change", "least_change_taken_as_resolved": "4%"}, "mean coordination number": {"bar": "missed, with an error in a change of 13% (15% among films), against a bar of 10% and 69% for predicting no change", "least_change_taken_as_resolved": "17%"}}}, "atoms_in_the_cell": {"Al": 28, "O": 60, "Si": 9}, "density_g_per_cm3": 2.803, "youngs_modulus_gpa": 129.236, "mean_coordination": 4.541, "mean_bond_length_angstrom": 1.779, "formation_energy_ev_per_atom": -3.122, "bulk_modulus_gpa": 97.764, "shear_modulus_gpa": 50.495, "failures": [], "structure_from_the_learned_potential": {"cubic_cell_side_angstrom": 10.528, "positions_angstrom": {"Al": [[9.927, 6.569, 10.447], [1.819, 9.904, 2.924], [9.062, 1.963, 9.195], [8.042, 9.619, 3.188], [8.094, 9.543, 9.829], [0.743, 5.641, 1.971], [3.613, 0.385, 7.005], [6.747, 4.361, 9.002], [8.357, 1.524, 1.727], [5.99, 7.341, 3.804], [0.603, 1.045, 0.315], [9.06, 4.035, 0.664], [10.067, 8.858, 1.342], [9.84, 3.904, 3.516], [2.704, 4.417, 3.31], [4.355, 2.038, 9.032], [5.268, 8.853, 6.594], [5.447, 7.262, 9.6], [8.324, 8.854, 6.492], [3.788, 5.689, 6.066], [8.662, 1.032, 5.147], [10.349, 8.33, 8.388], [4.083, 4.956, 9.059], [9.088, 5.882, 7.291], [6.822, 0.741, 7.557], [5.733, 8.869, 1.245], [2.928, 3.244, 6.373], [0.946, 1.311, 7.544]], "O": [[3.627, 3.424, 2.283], [10.394, 8.549, 6.538], [9.534, 2.891, 4.938], [8.771, 3.342, 2.261], [8.969, 8.139, 2.61], [8.144, 7.052, 6.334], [3.081, 4.186, 10.242], [4.646, 7.469, 1.015], [3.813, 1.882, 5.666], [8.363, 9.657, 4.935], [2.808, 1.766, 8.09], [4.93, 10.337, 1.115], [9.836, 2.66, 7.756], [8.163, 3.599, 9.719], [0.251, 0.781, 9.121], [8.448, 10.154, 1.158], [0.999, 4.085, 3.025], [7.462, 5.241, 7.646], [2.507, 5.905, 2.233], [8.443, 6.019, 0.922], [0.424, 7.246, 1.262], [6.734, 1.855, 1.232], [7.779, 0.749, 9.103], [2.746, 8.563, 2.415], [0.06, 4.898, 0.45], [9.608, 8.451, 10.228], [1.242, 2.753, 6.335], [5.994, 7.71, 5.477], [3.71, 6.839, 9.058], [8.47, 0.863, 3.348], [5.504, 5.407, 6.049], [9.586, 1.987, 0.422], [7.539, 1.649, 6.307], [3.321, 4.601, 7.453], [10.159, 4.937, 6.351], [4.393, 6.775, 3.533], [10.163, 0.602, 6.13], [9.77, 5.691, 3.159], [3.034, 4.489, 4.996], [5.124, 0.883, 7.997], [6.595, 8.547, 10.248], [3.051, 7.197, 6.513], [1.846, 10.456, 6.639], [5.28, 3.457, 8.702], [4.349, 2.028, 0.349], [0.757, 9.489, 4.232], [5.184, 1.308, 3.26], [9.913, 6.541, 8.666], [7.207, 6.231, 3.311], [2.749, 0.668, 3.546], [6.751, 9.655, 6.956], [5.73, 5.552, 9.802], [3.909, 9.195, 7.785], [1.807, 2.134, 0.767], [1.544, 8.293, 8.644], [5.892, 7.406, 7.841], [4.443, 10.126, 5.445], [8.757, 9.094, 8.197], [6.437, 8.826, 2.868], [0.685, 10.219, 1.507]], "Si": [[0.566, 9.805, 5.772], [4.089, 0.855, 4.387], [8.527, 6.536, 2.508], [5.314, 1.271, 1.602], [10.247, 3.358, 6.35], [3.095, 3.048, 0.825], [3.535, 7.212, 2.242], [6.56, 6.461, 6.665], [2.932, 7.859, 7.997]]}}, "structure_relaxed_by_dft": {"cubic_cell_side_angstrom": 10.525, "positions_angstrom": {"Al": [[9.929, 6.565, 10.436], [1.817, 9.904, 2.911], [9.062, 1.97, 9.197], [8.05, 9.619, 3.182], [8.095, 9.55, 9.826], [0.752, 5.633, 1.961], [3.61, 0.383, 7.0], [6.743, 4.359, 9.007], [8.356, 1.529, 1.727], [5.99, 7.339, 3.805], [0.6, 1.046, 0.316], [9.047, 4.048, 0.67], [10.068, 8.845, 1.337], [9.844, 3.896, 3.517], [2.712, 4.418, 3.311], [4.353, 2.033, 9.026], [5.272, 8.85, 6.605], [5.439, 7.264, 9.608], [8.328, 8.862, 6.494], [3.782, 5.68, 6.073], [8.667, 1.038, 5.138], [10.343, 8.324, 8.385], [4.082, 4.955, 9.06], [9.081, 5.878, 7.277], [6.82, 0.749, 7.548], [5.743, 8.872, 1.241], [2.924, 3.242, 6.378], [0.952, 1.302, 7.54]], "O": [[3.636, 3.42, 2.286], [10.396, 8.535, 6.534], [9.546, 2.871, 4.93], [8.767, 3.344, 2.263], [8.97, 8.134, 2.608], [8.134, 7.059, 6.338], [3.077, 4.181, 10.239], [4.65, 7.473, 1.0], [3.8, 1.88, 5.663], [8.366, 9.654, 4.933], [2.806, 1.759, 8.089], [4.926, 10.335, 1.118], [9.799, 2.679, 7.752], [8.158, 3.603, 9.726], [0.244, 0.801, 9.115], [8.443, 10.15, 1.154], [1.008, 4.078, 3.024], [7.455, 5.243, 7.65], [2.513, 5.897, 2.22], [8.44, 6.011, 0.926], [0.424, 7.238, 1.26], [6.734, 1.861, 1.227], [7.772, 0.757, 9.098], [2.74, 8.558, 2.403], [0.059, 4.893, 0.443], [9.598, 8.437, 10.222], [1.235, 2.755, 6.358], [5.977, 7.705, 5.479], [3.703, 6.836, 9.062], [8.489, 0.863, 3.342], [5.499, 5.395, 6.054], [9.582, 1.985, 0.428], [7.534, 1.652, 6.291], [3.324, 4.594, 7.457], [10.141, 4.942, 6.314], [4.395, 6.775, 3.519], [10.162, 0.598, 6.133], [9.777, 5.682, 3.155], [3.026, 4.487, 5.002], [5.122, 0.882, 7.986], [6.597, 8.548, 10.238], [3.035, 7.186, 6.519], [1.849, 10.446, 6.635], [5.28, 3.453, 8.703], [4.341, 2.021, 0.342], [0.757, 9.49, 4.222], [5.191, 1.308, 3.258], [9.903, 6.537, 8.655], [7.215, 6.23, 3.334], [2.753, 0.666, 3.54], [6.755, 9.654, 6.958], [5.726, 5.553, 9.799], [3.904, 9.193, 7.786], [1.807, 2.121, 0.786], [1.538, 8.298, 8.655], [5.879, 7.408, 7.846], [4.45, 10.123, 5.448], [8.768, 9.116, 8.193], [6.44, 8.82, 2.866], [0.686, 10.21, 1.499]], "Si": [[0.568, 9.794, 5.768], [4.093, 0.854, 4.386], [8.528, 6.53, 2.514], [5.311, 1.278, 1.597], [10.232, 3.358, 6.35], [3.092, 3.044, 0.829], [3.534, 7.211, 2.226], [6.549, 6.461, 6.667], [2.924, 7.857, 8.002]]}}, "run_times": ["melt and quench on the learned potential PET-MAD-S 1.6 (with VASP's single points, to correct its pressure), 4 runs (97 atoms): 5,185 to 6,052 s each on 4 vCPUs (AMD EPYC).", "r²SCAN+rVV10 relaxation in VASP, 6 runs (97 to 102 atoms): 172 to 378 s each on 16 vCPUs (AMD EPYC, Intel Xeon).", "r²SCAN response to a field in VASP, 4 runs (97 to 102 atoms): 363 to 684 s each on 16 vCPUs (AMD EPYC, Intel Xeon).", "r²SCAN+rVV10 force constants in VASP, 4 runs (97 to 102 atoms): 309 to 404 s each on 16 vCPUs (AMD EPYC, Intel Xeon).", "r²SCAN+rVV10 elastic constants in VASP, 6 runs (97 to 102 atoms): 539 to 933 s each on 16 vCPUs (AMD EPYC, Intel Xeon).", "HSE06 levels in VASP, 4 runs (97 to 102 atoms): 87 to 119 s each on 16 vCPUs (AMD EPYC, Intel Xeon).", "r²SCAN optical spectrum in VASP, 4 runs (97 to 102 atoms): 285 to 471 s each on 16 vCPUs (AMD EPYC, Intel Xeon).", "melt and quench on the learned potential PET-MAD-S 1.6, 2 runs (102 atoms): 2,827 to 3,025 s each on 4 vCPUs (Intel Xeon)."]}